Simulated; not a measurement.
{"material": "amorphous SiO₂/largely crystalline HfO₂ with an oxide layer of 50% La and 50% Pa", "family": "dipole layers between amorphous silica and largely crystalline hafnia", "design": {"dopant": "La", "codopant": "Pa", "share": 50}, "added_cations_1e14_per_cm2": {"La": 3.63, "Pa": 3.63}, "method": "Learned potentials made this structure. NEP89 quenched the two films, and PET-MAD relaxed them, and then, with every mass set to 25 u, melted the middle of the stack at 5000 K, held it at 3200 K for 4.5 ps, cooled it to 1400 K in 9 ps and then to 100 K, and relaxed it. r²SCAN at 500 eV (PAW, Γ point, dipole correction) then relaxed it for up to 12 steps, towards 0.12 eV/Å. Atoms tagged 0 stayed where the potentials put them, and those tagged 2 moved as one body. The undoped stacks' and crystalline oxides' values were calculated beforehand in the DFT code, with the same PAW files. A threshold shift is the vacuum step of a blank, which is the same stack with a layer of HfO₂, less this stack's.", "check_against_measurements": "This method missed its check: for six elements, differences between mean shifts were 0.32 V off, where 0.25 was allowed and predicting no change gives 0.44. That supports a large change's direction, and not its size. The other quantities are unchecked. No measured shift was compared for Pa.", "limits": "There is no silicon channel, gate metal or fixed charge, and the layer was put at the interface by hand. The potentials have no explicit long-range electrostatics. PET-MAD's energies favour large dipoles more than r²SCAN's do, so it probably exaggerates differences between layers. The slab's free faces can set its gap. The melt's height is fixed by an assumed volume for each oxide, which the added thickness mostly repeats.", "note": "This is one small glass. Its step scatters from glass to glass by 0.6 to 1.2 V, depending on the layer, so only the mean of many is a prediction. A state's shares are as the DFT code divides it among the atoms, and another division would give other shares.", "zero_of_the_shifts": "The blank only adds HfO₂ to HfO₂, which should shift nothing, yet its vacuum step lies 0.26 ± 0.05 V from that of the stack with no layer, for an unknown cause. So the zero of these shifts is unsure by about that much, and those from the blank were mostly more negative than the measured ones.", "threshold_shift_of_all_cells_V": {"mean": -0.387, "standard_error": 0.07, "cells": 128, "mean_from_the_stack_with_no_layer": -0.122}, "r2SCAN": {"vacuum_step_hafnia_less_silica_eV": -1.227, "slab_gap_eV": 2.987, "highest_filled_state_shares": {"O": 0.91, "Si": 0.01, "Hf": 0.03, "La": 0.03, "Pa": 0.03}, "lowest_empty_state_shares": {"O": 0.08, "Si": 0.0, "Hf": 0.0, "La": 0.01, "Pa": 0.91}, "threshold_shift_V": 0.259, "largest_force_left_eV_per_angstrom": 0.549, "dopants": {"La": {"effective_coordination_number": 4.85, "oxygen_bond_angstrom": 2.406, "share_of_its_oxygens_on_Si": 0.29, "share_of_its_oxygens_on_Hf": 0.62}, "Pa": {"effective_coordination_number": 5.56, "oxygen_bond_angstrom": 2.19, "share_of_its_oxygens_on_Si": 0.35, "share_of_its_oxygens_on_Hf": 0.57}}, "Si_O_Si_bridges": 42, "oxygens_on_one_Si": 12, "O_O_bonds": 0}, "structure_from_the_learned_potentials": {"cell_angstrom": [10.5, 10.5, 30.0], "elements": "O O O Si O O Si O O Si Si Si O O Si Si O Si O Si O Si Si Si O O Si O Si O O O Si Si O O Si O O Si O O Si O O O O O O O O O O Si O Si Si O O Si O O O O O O O O Si O O O O Hf Hf O O O O O O O O Hf Hf O O Hf O O O Hf O O O O Hf Hf O O O O Hf O Hf O O O Hf O Hf Hf O O O O O Hf Hf Hf O O O Hf Hf O O Hf O Hf O O O Hf O Hf O O O O Hf O Hf O La Pa O O O O O O O O Pa O La O O Pa Pa La O O O La O O", "tags": "011011110011110001000010000011011101011110111101000011001110011110001010212112212221211212111111112222111222212212111221122122111222221121122211111111111111111111111111", "positions_angstrom": [[9.99, 1.163, 5.52], [5.763, 3.138, 11.716], [2.7, 7.386, 18.927], [6.334, 0.602, 7.31], [10.292, 8.318, 9.491], [8.285, 2.831, 12.566], [1.872, 7.74, 15.959], [7.076, 1.038, 11.038], [8.33, 4.993, 8.013], [7.31, 4.896, 9.277], [0.653, 1.81, 9.341], [3.687, 7.71, 9.556], [6.754, 8.931, 10.76], [0.314, 5.77, 9.894], [10.016, 8.405, 7.901], [2.273, 7.023, 7.13], [2.165, 5.665, 6.232], [7.226, 7.403, 11.114], [5.89, 4.426, 8.596], [10.462, 2.546, 6.31], [2.137, 4.033, 8.302], [7.879, 7.685, 6.087], [4.965, 2.925, 13.126], [8.198, 4.75, 6.396], [9.816, 9.944, 7.4], [5.176, 10.099, 6.758], [4.969, 8.501, 6.98], [7.59, 0.715, 6.292], [7.253, 2.638, 11.327], [6.913, 6.275, 9.988], [8.616, 7.689, 7.525], [6.06, 3.142, 14.284], [0.821, 6.876, 13.45], [10.304, 7.155, 10.611], [2.608, 6.528, 8.655], [7.817, 3.659, 10.198], [9.007, 10.452, 6.075], [4.37, 1.401, 13.281], [2.589, 4.888, 10.878], [6.336, 10.381, 10.142], [2.648, 0.771, 11.362], [3.49, 7.952, 6.536], [2.472, 4.641, 12.466], [8.826, 7.171, 11.262], [0.761, 3.234, 10.165], [10.286, 2.637, 14.708], [8.546, 9.016, 5.323], [5.226, 6.196, 14.527], [6.987, 0.029, 8.675], [0.841, 7.789, 7.18], [8.214, 6.169, 5.553], [1.482, 3.083, 5.949], [4.158, 7.297, 11.016], [3.075, 0.47, 12.89], [6.249, 7.796, 6.242], [5.566, 3.624, 7.198], [1.497, 4.62, 9.703], [6.623, 7.005, 12.562], [2.097, 1.053, 8.988], [2.477, 4.132, 6.717], [10.492, 2.224, 7.892], [4.949, 3.632, 17.593], [4.738, 0.231, 9.986], [2.757, 9.08, 9.603], [3.829, 4.043, 13.054], [5.664, 2.043, 7.51], [4.088, 3.887, 6.569], [4.992, 8.235, 8.569], [3.083, 0.138, 9.933], [6.736, 4.058, 6.149], [0.677, 7.467, 11.946], [9.41, 3.754, 5.966], [3.621, 0.289, 22.663], [8.868, 0.483, 20.567], [2.209, 5.546, 23.148], [4.854, 5.5, 19.856], [2.518, 8.99, 20.99], [8.83, 2.047, 24.627], [8.832, 9.043, 24.628], [4.888, 2.077, 20.143], [1.094, 0.296, 22.862], [6.345, 3.798, 22.863], [0.772, 9.047, 24.674], [3.273, 2.306, 16.892], [10.125, 0.296, 24.255], [1.067, 8.089, 14.528], [2.539, 3.442, 18.865], [2.21, 9.046, 23.148], [5.517, 9.336, 14.606], [8.83, 5.548, 24.63], [1.203, 8.775, 17.064], [3.726, 3.731, 20.491], [7.315, 3.936, 18.884], [5.129, 8.828, 20.45], [7.554, 7.179, 18.934], [7.208, 5.546, 16.369], [3.804, 7.205, 20.544], [4.686, 9.632, 16.455], [8.873, 7.29, 22.67], [3.58, 9.044, 24.621], [8.873, 0.291, 22.672], [0.771, 2.047, 24.676], [1.433, 8.975, 19.149], [7.995, 9.06, 20.888], [0.709, 4.346, 15.35], [6.346, 0.298, 22.862], [3.62, 3.793, 22.664], [1.092, 3.796, 22.86], [4.873, 7.296, 24.249], [0.118, 10.49, 19.702], [7.461, 9.047, 23.155], [2.208, 2.047, 23.147], [7.534, 5.571, 21.123], [6.019, 2.046, 24.676], [5.029, 10.459, 18.584], [7.631, 2.043, 21.091], [10.468, 7.733, 19.572], [4.873, 0.295, 24.248], [10.125, 3.795, 24.254], [1.201, 1.796, 19.382], [2.592, 0.262, 19.095], [1.095, 7.295, 22.862], [6.346, 7.298, 22.864], [4.058, 0.165, 20.425], [4.873, 3.796, 24.249], [6.02, 5.546, 24.677], [7.704, 0.333, 18.996], [8.821, 7.095, 20.513], [7.782, 1.993, 16.589], [7.46, 2.047, 23.154], [3.578, 2.044, 24.618], [3.58, 5.547, 24.619], [0.773, 5.545, 24.674], [10.125, 7.295, 24.254], [9.931, 2.414, 20.066], [8.524, 3.865, 20.511], [3.622, 7.292, 22.663], [6.746, 9.762, 16.877], [9.869, 5.303, 20.173], [8.87, 3.794, 22.672], [7.46, 5.547, 23.156], [6.02, 9.048, 24.676], [6.588, 9.033, 18.8], [1.222, 1.793, 17.406], [7.084, 0.829, 14.79], [4.536, 7.683, 13.46], [9.372, 0.415, 13.694], [5.29, 7.76, 17.723], [10.251, 5.816, 14.052], [10.334, 1.051, 10.541], [1.708, 0.847, 13.662], [2.508, 3.457, 15.601], [10.414, 4.388, 17.074], [2.302, 6.078, 13.314], [6.426, 1.957, 18.066], [1.21, 3.732, 12.854], [1.07, 5.529, 18.61], [2.412, 2.094, 21.052], [3.439, 9.405, 12.929], [6.072, 5.654, 17.966], [10.358, 1.904, 12.645], [0.67, 0.378, 15.701], [5.162, 1.341, 16.343], [2.984, 0.359, 16.174], [2.548, 5.498, 21.008], [7.315, 5.163, 14.151], [1.635, 6.196, 16.288], [3.416, 8.127, 15.652]]}, "structure_after_r2SCAN": {"cell_angstrom": [10.5, 10.5, 30.0], "elements": "O O O Si O O Si O O Si Si Si O O Si Si O Si O Si O Si Si Si O O Si O Si O O O Si Si O O Si O O Si O O Si O O O O O O O O O O Si O Si Si O O Si O O O O O O O O Si O O O O Hf Hf O O O O O O O O Hf Hf O O Hf O O O Hf O O O O Hf Hf O O O O Hf O Hf O O O Hf O Hf Hf O O O O O Hf Hf Hf O O O Hf Hf O O Hf O Hf O O O Hf O Hf O O O O Hf O Hf O La Pa O O O O O O O O Pa O La O O Pa Pa La O O O La O O", "tags": "011011110011110001000010000011011101011110111101000011001110011110001010212112212221211212111111112222111222212212111221122122111222221121122211111111111111111111111111", "positions_angstrom": [[9.99, 1.163, 5.52], [5.803, 3.128, 11.721], [2.846, 6.564, 18.756], [6.334, 0.602, 7.31], [10.334, 8.281, 9.476], [8.335, 2.687, 12.538], [2.025, 7.38, 15.849], [7.053, 1.013, 11.035], [8.33, 4.993, 8.013], [7.31, 4.896, 9.277], [0.654, 1.73, 9.303], [3.686, 7.668, 9.513], [6.765, 8.921, 10.755], [0.338, 5.69, 9.896], [10.016, 8.405, 7.901], [2.273, 7.023, 7.13], [2.165, 5.665, 6.232], [7.285, 7.396, 11.072], [5.89, 4.426, 8.596], [10.462, 2.546, 6.31], [2.137, 4.033, 8.302], [7.879, 7.685, 6.087], [4.986, 2.782, 13.095], [8.198, 4.75, 6.396], [9.816, 9.944, 7.4], [5.176, 10.099, 6.758], [4.969, 8.501, 6.98], [7.59, 0.715, 6.292], [7.281, 2.608, 11.31], [6.922, 6.297, 9.941], [8.616, 7.689, 7.525], [6.088, 2.908, 14.252], [0.877, 6.714, 13.365], [10.352, 7.103, 10.576], [2.608, 6.528, 8.655], [7.828, 3.671, 10.211], [9.007, 10.452, 6.075], [4.4, 1.252, 13.183], [2.641, 4.747, 10.839], [6.329, 10.36, 10.129], [2.621, 0.703, 11.33], [3.49, 7.952, 6.536], [2.512, 4.481, 12.421], [8.872, 7.138, 11.204], [0.779, 3.125, 10.174], [10.329, 2.364, 14.562], [8.546, 9.016, 5.323], [5.256, 5.961, 14.242], [6.987, 0.029, 8.675], [0.841, 7.789, 7.18], [8.214, 6.169, 5.553], [1.482, 3.083, 5.949], [4.187, 7.201, 10.952], [3.091, 0.316, 12.837], [6.249, 7.796, 6.242], [5.566, 3.624, 7.198], [1.492, 4.521, 9.714], [6.711, 6.992, 12.514], [2.112, 1.005, 8.936], [2.477, 4.132, 6.717], [10.492, 2.224, 7.892], [5.185, 2.89, 17.766], [4.732, 0.195, 9.974], [2.761, 9.033, 9.611], [3.823, 3.86, 13.068], [5.664, 2.043, 7.51], [4.088, 3.887, 6.569], [4.992, 8.235, 8.569], [3.081, 0.097, 9.899], [6.736, 4.058, 6.149], [0.726, 7.404, 11.906], [9.41, 3.754, 5.966], [3.904, -0.582, 22.477], [9.07, -0.419, 20.392], [2.492, 4.675, 22.962], [5.223, 4.526, 20.064], [2.755, 8.17, 20.818], [9.112, 1.176, 24.442], [9.114, 8.172, 24.443], [5.189, 1.242, 20.058], [1.376, -0.575, 22.677], [6.628, 2.926, 22.677], [1.054, 8.176, 24.489], [3.387, 1.854, 16.818], [10.408, -0.576, 24.069], [1.182, 7.876, 14.48], [2.752, 2.648, 18.771], [2.492, 8.175, 22.963], [5.635, 9.177, 14.376], [9.113, 4.676, 24.444], [1.393, 8.359, 16.981], [4.013, 2.93, 20.355], [7.712, 2.947, 18.707], [5.334, 8.149, 20.412], [7.902, 6.41, 18.759], [7.19, 4.897, 16.309], [4.123, 6.374, 20.264], [4.819, 9.309, 16.22], [9.156, 6.419, 22.485], [3.862, 8.173, 24.435], [9.156, -0.58, 22.486], [1.054, 1.176, 24.49], [1.649, 8.179, 19.041], [8.239, 8.179, 20.773], [0.836, 4.08, 15.167], [6.628, -0.573, 22.677], [3.903, 2.922, 22.479], [1.375, 2.925, 22.674], [5.156, 6.425, 24.064], [0.321, 9.665, 19.536], [7.744, 8.176, 22.97], [2.49, 1.176, 22.962], [7.812, 4.696, 20.892], [6.302, 1.175, 24.49], [5.25, 9.744, 18.413], [7.862, 1.162, 20.874], [10.7, 6.884, 19.36], [5.155, -0.576, 24.063], [10.408, 2.924, 24.068], [1.445, 0.948, 19.276], [2.808, -0.545, 18.889], [1.377, 6.424, 22.676], [6.629, 6.426, 22.679], [4.236, -0.601, 20.3], [5.156, 2.925, 24.063], [6.302, 4.675, 24.491], [7.899, -0.63, 18.801], [9.117, 6.251, 20.35], [7.986, 0.963, 16.497], [7.742, 1.176, 22.969], [3.861, 1.173, 24.433], [3.863, 4.676, 24.434], [1.056, 4.674, 24.489], [10.408, 6.424, 24.068], [10.223, 1.517, 20.064], [8.868, 2.985, 20.389], [3.905, 6.421, 22.478], [6.563, 8.409, 16.8], [10.178, 4.442, 20.041], [9.153, 2.923, 22.486], [7.743, 4.676, 22.971], [6.302, 8.177, 24.49], [6.691, 8.118, 18.744], [1.307, 1.265, 17.333], [7.202, 0.646, 14.467], [4.603, 7.51, 13.258], [9.421, 0.175, 13.52], [5.35, 6.5, 18.46], [10.306, 5.646, 13.927], [10.318, 0.922, 10.441], [1.722, 0.662, 13.616], [2.578, 3.149, 15.691], [10.414, 4.059, 16.807], [2.362, 5.941, 13.201], [6.652, 1.084, 18.079], [1.263, 3.573, 12.846], [1.319, 4.749, 18.446], [2.712, 1.173, 20.888], [3.465, 9.258, 12.839], [6.455, 4.732, 18.181], [10.421, 1.7, 12.565], [0.666, -0.024, 15.598], [5.407, 0.804, 16.28], [3.075, 0.043, 15.942], [2.801, 4.663, 20.803], [7.363, 5.025, 14.135], [1.775, 5.824, 16.08], [3.581, 7.776, 15.55]]}, "run_times": ["melt and quench of 2 cells with the learned potential PET-MAD, 64 runs (168 atoms): 1,933 to 6,230 s each on 4 vCPUs (AMD EPYC, Intel Xeon).", "r²SCAN relaxation, 128 runs (168 atoms): 371 to 2,107 s each on 16 vCPUs (AMD EPYC, Intel Xeon).", "HSE06 single point, 4 runs (168 atoms): 621 to 896 s each on 16 vCPUs (AMD EPYC, Intel Xeon)."]}